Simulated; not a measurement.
{"formula": "V4FeIr5", "space_group": "P4/mmm", "property": "orbital make-up of the electronic states", "method": {"name": "r²SCAN, with Löwdin's projections of the states", "program": "our DFT code", "known_error": "In our tests on 61 crystals, our DFT code and VASP agreed within 0.05 eV on a centre and 1 point on a share nine times in ten, but another choice of orbitals often changes a share by 10 to 60% of itself, and typically moves a centre by 0.1 eV, or by 0.3 for an early metal's d and 0.7 for a metal's p."}, "notes": ["Our DFT code projects the states on free atoms' orbitals, made orthogonal by Löwdin's method, and our own script averages over energy, so counts and shares are approximate.", "A shell's centre is the mean energy of the middle 80% of its filled states, over all its element's atoms, and its marks are the means around their 10% and 90% points. Its count includes its share of the bonds, so a formally empty shell has one too.", "Energies are from the Fermi level, and states are counted down to −12 eV, or −17 for V 3d. A shell may have gaps between its marks, so its centre is a mean and needn't be a level. Weight in a distant band can pull a mark far out, and the centre too.", "Densities of states are of both spins, and are converged to about 5%, except beside narrow peaks and in dips. Those at the Fermi level are averaged over about 0.1 eV, so beside a steep edge they take in its tail.", "The rest of the states lies in shells that aren't named, such as most elements' outer s, or in no orbital, as between the atoms. Most metals' empty p shells aren't projected on, so their neighbours' counts and shares take in part of that weight.", "These states are calculated without spin–orbit coupling, which would split Ir 5d.", "The remaining notes are on the crystal's structure and ground state.", "r²SCAN puts the magnetic metals Cr, Fe and Co too low in energy beside many of their compounds, so one that has been made can seem unstable, most of all where that element is among its competing phases.", "r²SCAN can give a metal moments that are too large, or that the real one lacks, and can choose the wrong order."], "caution": "The crystal's structure or ground state is in some doubt; see the notes after the results.", "values": {"filled_shells": {"V 3d": {"electrons_per_atom": 3.8, "centre_eV": -2.28, "lower_mark_eV": -5.2, "upper_mark_eV": -0.4}, "Fe 3d": {"electrons_per_atom": 6.5, "centre_eV": -3.83, "lower_mark_eV": -5.9, "upper_mark_eV": -1.2}, "Ir 5d": {"electrons_per_atom": 7.9, "centre_eV": -3.54, "lower_mark_eV": -5.7, "upper_mark_eV": -1.2}}, "states_at_the_fermi_level_per_eV_per_atom": 0.76, "mean_states_per_eV_per_atom_in_ranges_from_the_fermi_level": {"−1.5 to 0 eV": 0.94, "−0.3 to 0 eV": 0.79, "0 to 0.3 eV": 0.79, "0 to 1.5 eV": 1.05}, "shares_at_the_fermi_level_percent": {"V 3d": 54, "Ir 5d": 27, "Fe 3d": 10, "the rest": 9}, "states_at_the_fermi_level_per_eV_per_atom_of_its_element": {"V 3d": 1.02, "Fe 3d": 0.73, "Ir 5d": 0.41}}, "structure": {"cell": {"a": 2.764, "c": 17.91}, "sites": [["V", "2g", 0, 0, 0.1972], ["V", "2g", 0, 0, 0.3992], ["Fe", "1a", 0, 0, 0], ["Ir", "1d", 0.5, 0.5, 0.5], ["Ir", "2h", 0.5, 0.5, 0.0982], ["Ir", "2h", 0.5, 0.5, 0.2985]], "relaxed_in": "r²SCAN", "starting_structure": "a calculated one from the Alexandria database"}, "ground_state": {"method": "r²SCAN", "program": "our DFT code", "energy_above_hull_meV_per_atom": 58, "magnetic_order": "antiferromagnetic"}, "notes_on_the_results": {"notes": ["Within 1.5 eV of the Fermi level the density of states, per eV and atom and averaged over about 0.1 eV, is highest (1.52) at the upper end of that range. Within 1.5 eV of the Fermi level it is lowest (0.76) at −0.05 eV.", "The remaining notes are on the crystal's structure and ground state.", "In its magnetic order, a distortion shifts atoms by up to 0.03 Å, which is averaged out in the structure that is given."]}, "run_times": {"this_property": ["Our DFT code, r²SCAN single point with density of states (40 atoms, 225 k-points, 1,377-point k-mesh for the density of states, spin-polarised): 14 min on 16 vCPUs (Intel Xeon)."]}}